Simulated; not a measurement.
{"formula": "NbCoB4", "space_group": "P6/mmm", "property": "relaxed structure and formation energy", "method": {"name": "r²SCAN", "program": "dft", "known_error": "On alloys and other crystals with few anions or none in our tests, it missed measured formation enthalpies by 0.05 eV per atom and volumes by 1.5% on average. Its competing phases and elements may have used any of our builds. Put on one zero, their energies agreed within 0.13 meV per atom in nine of ten, but about one magnetic run in fifty ended in another state."}, "notes": ["A learned potential took the relaxation's first steps, and DFT finished it. No distortion of lower symmetry was looked for, except any that an order of spins or orbitals brings, so the crystal may be unstable against one.", "The hull is built from a list of measured and predicted phases of these elements, in the same method. Most of those were relaxed by a learned potential and then loosely by DFT, which in a few left the potential's cell as it was.", "In our tests the cohesive energies of 22 transition metals missed by 0.4 eV per atom on average, and a compound carries its elements' errors in proportion.", "The states at the Fermi level are averaged over about 0.1 eV.", "The formation energy is relative to bcc Nb, ferromagnetic fcc Co (lower in r²SCAN than its usual form) and α-rhombohedral B.", "Our list of phases has no other structure of this formula, so none was compared.", "r²SCAN puts the magnetic metals Cr, Fe and Co too low in energy beside many of their compounds, so one that has been made can seem unstable, most of all where that element is among its competing phases. In our tests, the formation energies of CoSb, Co₂P, Zr₂Co, HfCo₂, FeGe, FeSi and Cr₃Si lay about 0.1 to 0.2 eV per atom above measured ones, but those of Pt's alloys with Cr or Fe (CrPt₃, FePt, FePt₃ and Fe₃Pt) lay about as far below."], "values": {"formation_energy_eV_per_atom": -0.38, "energy_above_hull_meV_per_atom": 123, "cohesive_energy_eV_per_atom": 6.37, "band_gap_eV": 0.0, "states_at_fermi_level_per_eV_per_atom": 0.22, "unenhanced_sommerfeld_coefficient_mJ_per_K2_per_mol_of_atoms": 0.51, "density_g_per_cm3": 6.63, "volume_Å3_per_atom": 8.15, "magnetic_order": "none", "dimensions_of_bonding": 3, "is_polar": false, "nearest_neighbours_Å": {"B–B": 1.77, "Co–B": 2.22, "Nb–B": 2.42}, "neighbours": {"Nb": "12 B at 2.42 Å, 2 Co at 3.00 Å and 6 Nb at 3.07 Å", "Co": "12 B at 2.22 Å and 2 Nb at 3.00 Å", "B": "3 B at 1.77 Å, 3 Co at 2.22 Å and 3 Nb at 2.42 Å"}, "shortest_distances_of_other_pairs_Å": {"Co–Co": 3.07}, "lowest_mixture_of_other_formulas": [{"formula": "Nb5B12", "space_group": "R-3m", "share_of_atoms": 0.567, "formation_energy_eV_per_atom": -0.719, "structure_is_from": "our own calculations"}, {"formula": "CoB", "space_group": "Pnma", "share_of_atoms": 0.333, "formation_energy_eV_per_atom": -0.287, "structure_is_from": "the Materials Project"}, {"formula": "B", "share_of_atoms": 0.1}], "energy_above_that_mixture_meV_per_atom": 123}, "structure": {"cell": {"a": 3.069, "c": 5.991}, "sites": [["Nb", "1a", 0, 0, 0], ["Co", "1b", 0, 0, 0.5], ["B", "4h", "1/3", "2/3", 0.2755]], "relaxed_in": "r²SCAN", "before_relaxation": {"source": "a calculated one from the Open Quantum Materials Database", "space_group": "P6/mmm", "cell": {"a": 3.096, "c": 5.958}, "sites": [["Nb", "1a", 0, 0, 0], ["Co", "1b", 0, 0, 0.5], ["B", "4h", "1/3", "2/3", 0.276]]}}, "notes_on_the_results": {"notes": ["No lower state came from starting with parallel or opposed spins.", "It has no gap, as the valence and conduction bands overlap, by at least 0.65 eV."]}, "run_times": {"relaxation_and_ground_state": ["The learned potential PET-OMat, first guess at the structure, which DFT may not use (6 atoms): 9 s on 4 vCPUs (AMD EPYC).", "r²SCAN single point, 9 runs: from 7 s (6 atoms, 256 k-points, spin-polarised) to 28 s (12 atoms, 432 k-points, spin-polarised, light settings) on 4 vCPUs (Intel Xeon), summing to 1.9 min.", "r²SCAN relaxation, 2 runs (6 atoms): 9 s (1,008 k-points, 5 steps) and 14 s (2,304 k-points, 6 steps) on 4 vCPUs (Intel Xeon).", "r²SCAN single point with band energies, 3 runs (6 atoms, 1,183 k-points): from 8 s (bands at 18 k-points) to 11 s (bands at 308 k-points) on 4 vCPUs (Intel Xeon), summing to 28 s.", "r²SCAN single point with band energies (6 atoms, 1,183 k-points, bands at 995 k-points): 14 s on 16 vCPUs (Intel Xeon).", "Together these used 15 vCPU-minutes."]}}